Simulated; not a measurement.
{"material": "IrGa on InAs(001)", "family": "metallic compounds on III–V and II–VI semiconductors", "design": {"semiconductor": "InAs", "face": "(001)", "contact": "IrGa"}, "name": "IrGa on InAs(001)", "semiconductor": "InAs", "semiconductor_face": "(001)", "contact": "IrGa", "contact_structure": "relaxed from COD 1523837", "contact_space_group": "Pm-3m", "spin": "none, so any magnetic order is left out", "terminating_element": null, "segregated_element": null, "method": "Periodic cells of alternating semiconductor and contact, each with two interfaces and its own orientation of the contact, which takes the strain. The learned potential PET-MAD chose each cell's endings and arrangement. Our DFT code then relaxed all but the semiconductor's middle in r²SCAN (PAW, 480 eV). A barrier joins r²SCAN's Fermi level to the bulk's HSE06 band edges through the electrostatic potential in that middle, with spin–orbit coupling in the valence edge. It and the interface energy are means of the cell's two interfaces. The interface energy is against the bulk semiconductor and the strained contact, whose strain energy is the learned potential's, at the chemical potentials given, which are in the middle of any range that is left free, and against the pure element for any added atoms. That with no reservoir has each cell at the potentials that favour it least, of those that the two crystals allow. A relaxation has settled once its forces are under 0.12 eV/Å and the next step promises under 0.03 eV, or once they are under 0.35 eV/Å and two steps have gained under 0.03 eV.", "check_against_measurements": {"summary": "This method failed its comparison with measurements on such contacts. Against 47 published barriers of cleanly laid contacts on III–V crystals, nearly all pure metals and two on an antimony-covered face, it was 0.30 eV off (root mean square), and 0.19 eV too low on average. The difference between two contacts on one crystal was 0.22 eV off, which is worse than the 0.17 eV of predicting none, though the difference between two semiconductors under one metal did beat that. These compounds, the ordered alloys and interface energies are unchecked. So these values are this method's, and aren't known to be a real contact's.", "properties": {}}, "notes": ["arsenic's chemical potential is against its layers as r²SCAN relaxed them, which lie much further apart than in grey arsenic", "every interface is clean and at 0 K; the search lets the outer 3 to 4 Å of each crystal mix, which for a reactive metal can take up most or all of the contact, as that may be only 11 Å thick", "the search is short and can miss the lowest arrangement, and the barriers have no image lowering or band bending", "the k-mesh is shifted to leave out the zone's centre, so states at a band's very edge aren't sampled; a negative barrier means that the Fermi level lies in the band, and its size is rough", "VASP supplied the band edges' small steps from the k-mesh to the true extrema, and the spin–orbit shift"], "caution": "Some of these results are doubtful; see the notes after them.", "electron_barrier_eV": -0.51, "hole_barrier_eV": 0.76, "hse06_band_gap_eV": 0.25, "interface_energy_J_per_m2": 0.8, "interface_energy_with_no_reservoir_J_per_m2": 1.32, "values_are": "means over the cells", "cells_without_a_result": 0, "barrier_standard_error_eV": 0.11, "barrier_standard_error_is": "from the difference between a cell's two interfaces", "chemical_potentials_against_the_elements_eV": {"In": -0.39, "As": -0.39, "Ir": -0.43, "Ga": -0.43}, "cells": [{"contact_face": "(100)", "contact_strains_percent": [0.9, 0.9], "area_angstrom2": 37.3, "formula": "As16Ga18In19Ir15", "electron_barrier_eV": -0.55, "hole_barrier_eV": 0.8, "interface_energy_J_per_m2": 0.72, "rough_electron_barriers_at_the_semiconductors_upper_and_lower_faces_from_the_field_in_its_middle_eV": [-0.42, -0.69], "k_mesh": [4, 4, 1], "largest_force_eV_per_angstrom": 0.112, "relaxation_settled": true, "thickest_mixed_layer_angstrom": 0.0, "contact_atoms": 33, "contact_atoms_over_3.6_angstrom_from_the_semiconductors": 23, "structure_from_the_learned_potential": {"lattice_angstrom": [[4.319, 4.319, 0.0], [-4.319, 4.319, 0.0], [3.953, 0.016, 40.251]], "species": ["Ga", "Ga", "Ga", "Ga", "Ir", "Ir", "Ga", "Ga", "In", "In", "As", "As", "In", "In", "As", "As", "In", "In", "As", "As", "In", "In", "As", "As", "In", "In", "As", "As", "In", "In", "As", "As", "In", "In", "As", "As", "In", "In", "As", "As", "In", "In", "In", "Ir", "Ga", "Ga", "Ga", "Ga", "Ir", "Ir", "Ir", "Ir", "Ga", "Ga", "Ga", "Ga", "Ir", "Ir", "Ir", "Ir", "Ga", "Ga", "Ga", "Ga", "Ir", "Ir", "Ir", "Ir"], "cartesian_positions_angstrom": [[-0.014, 8.623, -14.814], [-0.01, 4.304, -14.814], [2.151, 2.15, -14.714], [2.151, 6.46, -14.714], [-0.008, 2.145, -13.321], [-0.008, 6.464, -13.321], [4.308, 4.306, -12.139], [-0.006, 4.305, -12.139], [2.15, 6.468, -11.624], [2.15, 2.146, -11.624], [2.161, 4.307, -9.996], [-2.158, 4.307, -9.993], [4.318, 4.313, -8.397], [0.001, 4.313, -8.397], [0.001, 2.153, -6.892], [0.001, 6.472, -6.892], [-2.16, 2.16, -5.344], [2.16, 2.16, -5.344], [-2.16, 4.319, -3.818], [2.16, 4.319, -3.818], [4.319, 4.319, -2.29], [0.0, 4.319, -2.29], [0.0, 2.16, -0.764], [0.0, 6.478, -0.764], [-2.16, 2.16, 0.764], [2.16, 2.16, 0.764], [-2.16, 4.319, 2.29], [2.16, 4.319, 2.29], [4.319, 4.319, 3.818], [0.0, 4.319, 3.818], [0.0, 2.16, 5.344], [0.0, 6.478, 5.344], [2.159, 6.504, 6.857], [-2.16, 6.463, 6.858], [2.177, 4.324, 8.37], [-2.182, 4.323, 8.433], [0.029, 4.329, 9.87], [4.276, 4.33, 9.946], [0.049, 6.45, 11.488], [0.057, 2.207, 11.49], [-2.125, 2.572, 13.058], [-2.122, 6.088, 13.076], [3.644, 4.337, 13.632], [-2.599, 4.317, 14.995], [-0.451, 4.306, 16.237], [1.762, 6.514, 16.289], [1.768, 2.119, 16.295], [4.005, 4.316, 16.449], [1.722, 4.322, 17.504], [-0.401, 6.467, 17.923], [-0.4, 2.174, 17.923], [-2.529, 4.321, 17.964], [1.772, 6.444, 19.373], [3.906, 4.318, 19.376], [-0.344, 4.319, 19.387], [1.771, 2.194, 19.375], [1.786, 4.32, 20.848], [-0.377, 6.478, 20.967], [-0.378, 2.159, 20.966], [-2.538, 4.319, 20.883], [1.783, 6.482, 22.444], [3.948, 4.318, 22.429], [-0.38, 4.318, 22.428], [1.783, 2.155, 22.444], [1.784, 4.319, 23.922], [-0.376, 6.477, 23.976], [-0.377, 2.158, 23.976], [-2.535, 4.32, 23.913]]}, "structure_relaxed_in_r2scan": {"lattice_angstrom": [[4.319, 4.319, 0.0], [-4.319, 4.319, 0.0], [3.954, 0.015, 40.172]], "species": ["Ga", "Ga", "Ga", "Ga", "Ir", "Ir", "Ga", "Ga", "In", "In", "As", "As", "In", "In", "As", "As", "In", "In", "As", "As", "In", "In", "As", "As", "In", "In", "As", "As", "In", "In", "As", "As", "In", "In", "As", "As", "In", "In", "As", "As", "In", "In", "In", "Ir", "Ga", "Ga", "Ga", "Ga", "Ir", "Ir", "Ir", "Ir", "Ga", "Ga", "Ga", "Ga", "Ir", "Ir", "Ir", "Ir", "Ga", "Ga", "Ga", "Ga", "Ir", "Ir", "Ir", "Ir"], "cartesian_positions_angstrom": [[-0.002, 8.625, -14.877], [-0.011, 4.306, -14.876], [2.152, 2.166, -14.722], [2.152, 6.444, -14.722], [-0.008, 2.148, -13.347], [-0.008, 6.466, -13.348], [4.311, 4.307, -12.225], [-0.012, 4.307, -12.224], [2.151, 6.466, -11.647], [2.151, 2.15, -11.647], [2.159, 4.309, -9.985], [-2.159, 4.309, -9.988], [4.319, 4.314, -8.394], [-0.0, 4.314, -8.393], [0.0, 2.155, -6.868], [0.0, 6.474, -6.868], [-2.16, 2.16, -5.344], [2.16, 2.16, -5.344], [-2.16, 4.319, -3.818], [2.16, 4.319, -3.818], [4.319, 4.319, -2.29], [0.0, 4.319, -2.29], [0.0, 2.16, -0.764], [0.0, 6.478, -0.764], [-2.16, 2.16, 0.764], [2.16, 2.16, 0.764], [-2.16, 4.319, 2.29], [2.16, 4.319, 2.29], [4.319, 4.319, 3.818], [0.0, 4.319, 3.818], [0.0, 2.16, 5.344], [0.0, 6.478, 5.344], [2.159, 6.502, 6.878], [-2.16, 6.46, 6.879], [2.169, 4.322, 8.373], [-2.185, 4.322, 8.434], [0.022, 4.324, 9.898], [4.274, 4.324, 9.975], [0.052, 6.446, 11.493], [0.053, 2.202, 11.494], [-2.146, 2.514, 13.108], [-2.146, 6.127, 13.108], [3.597, 4.322, 13.741], [-2.597, 4.322, 15.023], [-0.429, 4.318, 16.223], [1.77, 6.523, 16.33], [1.776, 2.12, 16.332], [4.013, 4.322, 16.48], [1.733, 4.322, 17.542], [-0.398, 6.486, 17.939], [-0.396, 2.158, 17.937], [-2.516, 4.321, 17.954], [1.773, 6.478, 19.376], [3.948, 4.321, 19.385], [-0.366, 4.321, 19.366], [1.772, 2.162, 19.377], [1.784, 4.32, 20.734], [-0.377, 6.479, 20.949], [-0.377, 2.163, 20.949], [-2.528, 4.32, 20.866], [1.784, 6.483, 22.39], [3.95, 4.32, 22.358], [-0.375, 4.321, 22.357], [1.784, 2.156, 22.39], [1.787, 4.32, 23.814], [-0.373, 6.481, 23.903], [-0.374, 2.161, 23.903], [-2.531, 4.32, 23.858]]}}, {"contact_face": "(100)", "contact_strains_percent": [0.9, 0.9], "area_angstrom2": 93.3, "formula": "As40Ga50In35Ir41", "electron_barrier_eV": -0.47, "hole_barrier_eV": 0.72, "interface_energy_J_per_m2": 0.89, "rough_electron_barriers_at_the_semiconductors_upper_and_lower_faces_from_the_field_in_its_middle_eV": [-0.28, -0.65], "k_mesh": [4, 4, 1], "largest_force_eV_per_angstrom": 0.101, "relaxation_settled": true, "thickest_mixed_layer_angstrom": 0.0, "contact_atoms": 91, "contact_atoms_over_3.6_angstrom_from_the_semiconductors": 70, "structure_from_the_learned_potential": {"lattice_angstrom": [[4.319, 8.638, 0.0], [-8.638, 4.319, 0.0], [1.36, -5.175, 37.751]], "species": ["Ga", "Ga", "Ga", "Ga", "Ga", "Ga", "Ga", "Ga", "Ga", "Ga", "Ir", "Ir", "Ir", "Ir", "Ir", "Ir", "Ir", "Ir", "Ir", "Ir", "Ga", "Ga", "Ga", "Ga", "Ga", "Ga", "Ga", "Ga", "Ga", "Ga", "As", "As", "As", "As", "As", "As", "In", "In", "In", "In", "In", "As", "As", "As", "As", "As", "In", "In", "In", "In", "In", "As", "As", "As", "As", "As", "In", "In", "In", "In", "In", "As", "As", "As", "As", "As", "In", "In", "In", "In", "In", "As", "As", "As", "As", "As", "In", "In", "In", "In", "In", "As", "As", "As", "As", "As", "In", "In", "In", "In", "In", "As", "As", "As", "As", "As", "In", "In", "In", "In", "In", "As", "As", "As", "As", "Ir", "Ga", "Ga", "Ga", "Ga", "Ga", "Ga", "Ga", "Ga", "Ga", "Ga", "Ir", "Ir", "Ir", "Ir", "Ir", "Ir", "Ir", "Ir", "Ir", "Ir", "Ga", "Ga", "Ga", "Ga", "Ga", "Ga", "Ga", "Ga", "Ga", "Ga", "Ir", "Ir", "Ir", "Ir", "Ir", "Ir", "Ir", "Ir", "Ir", "Ir", "Ga", "Ga", "Ga", "Ga", "Ga", "Ga", "Ga", "Ga", "Ga", "Ga", "Ir", "Ir", "Ir", "Ir", "Ir", "Ir", "Ir", "Ir", "Ir", "Ir"], "cartesian_positions_angstrom": [[0.522, 2.494, -15.282], [-4.22, 12.427, -15.269], [-5.041, 6.378, -15.277], [0.94, 5.544, -15.264], [-4.614, 9.401, -15.264], [-5.481, 3.305, -15.22], [1.373, 8.588, -15.168], [-2.497, 2.928, -15.161], [-2.048, 5.944, -15.165], [-1.585, 8.955, -15.146], [-6.792, 5.077, -13.888], [-6.368, 8.128, -13.853], [2.676, 6.838, -13.801], [-2.914, 10.669, -13.658], [-0.713, 4.207, -13.665], [-3.817, 4.65, -13.64], [-1.164, 1.25, -13.536], [-3.357, 7.673, -13.559], [-0.334, 7.239, -13.483], [0.106, 10.275, -13.417], [-4.162, 12.423, -12.318], [-5.128, 6.408, -12.256], [1.039, 5.456, -12.238], [-4.766, 9.441, -12.254], [0.67, 2.465, -12.216], [-5.604, 3.42, -12.187], [1.482, 8.492, -12.133], [-2.073, 5.882, -12.122], [-2.448, 2.966, -12.089], [-1.681, 8.93, -12.036], [-6.48, 6.566, -10.225], [-2.173, 4.405, -10.086], [2.19, 5.474, -9.991], [-6.478, 4.123, -9.918], [2.069, 7.96, -9.796], [-2.097, 9.497, -9.749], [0.033, 4.339, -8.542], [-4.217, 8.606, -8.488], [-4.254, 4.264, -8.392], [-0.119, 8.556, -8.323], [4.278, 8.52, -8.337], [0.046, 10.763, -6.857], [-4.324, 6.472, -6.926], [-4.33, 10.704, -6.831], [0.003, 2.158, -6.973], [-0.03, 6.397, -6.849], [2.16, 6.478, -5.344], [-2.16, 2.16, -5.344], [-2.16, 6.478, -5.344], [-2.16, 10.797, -5.344], [-6.478, 6.478, -5.344], [2.16, 8.638, -3.818], [-2.16, 4.319, -3.818], [-2.16, 8.638, -3.818], [-6.478, 4.319, -3.818], [2.16, 4.319, -3.818], [-4.319, 8.638, -2.29], [0.0, 0.0, -2.29], [0.0, 4.319, -2.29], [0.0, 8.638, -2.29], [-4.319, 4.319, -2.29], [-4.319, 10.797, -0.764], [0.0, 2.16, -0.764], [0.0, 6.478, -0.764], [-4.319, 2.16, -0.764], [-4.319, 6.478, -0.764], [-2.16, 6.478, 0.764], [-2.16, 10.797, 0.764], [-6.478, 6.478, 0.764], [2.16, 6.478, 0.764], [-2.16, 2.16, 0.764], [-2.16, 8.638, 2.29], [-6.478, 4.319, 2.29], [2.16, 4.319, 2.29], [2.16, 8.638, 2.29], [-2.16, 4.319, 2.29], [0.0, 4.319, 3.818], [0.0, 8.638, 3.818], [-4.319, 4.319, 3.818], [-4.319, 8.638, 3.818], [4.319, 8.638, 3.818], [0.0, 6.478, 5.344], [-4.319, 2.16, 5.344], [-4.319, 6.478, 5.344], [-4.319, 10.797, 5.344], [0.0, 2.16, 5.344], [-6.479, 6.38, 6.823], [2.16, 6.594, 6.875], [-2.154, 2.293, 6.861], [-2.151, 6.389, 6.914], [-2.17, 10.777, 6.847], [2.0, 4.28, 8.173], [-2.229, 8.607, 8.366], [2.314, 8.833, 8.382], [-6.546, 4.254, 8.427], [-2.025, 4.284, 8.642], [0.038, 8.724, 9.69], [-4.525, 8.666, 9.675], [-4.361, 4.277, 9.905], [0.077, 0.389, 10.176], [0.284, 3.839, 10.167], [0.786, 6.476, 10.915], [3.252, 6.569, 10.987], [-4.785, 6.584, 11.304], [-0.567, 10.649, 11.433], [-7.547, 6.367, 12.094], [-3.116, 7.081, 13.262], [0.253, 6.821, 13.269], [-2.294, 10.288, 13.36], [-0.23, 3.728, 13.356], [-0.63, 0.826, 13.383], [-5.356, 10.697, 13.38], [0.621, 9.898, 13.428], [-6.351, 4.666, 13.455], [-5.945, 7.724, 13.462], [-3.382, 4.173, 13.549], [-1.531, 5.53, 14.562], [1.959, 8.164, 14.722], [-4.105, 8.914, 14.73], [-1.129, 8.484, 14.777], [-3.693, 11.928, 14.93], [1.487, 5.183, 14.935], [-2.0, 2.504, 14.956], [-5.076, 2.983, 14.992], [-4.583, 5.933, 15.084], [1.056, 2.099, 15.094], [-2.811, 7.228, 16.399], [0.163, 6.836, 16.383], [0.569, 9.803, 16.399], [-0.284, 3.867, 16.407], [-2.419, 10.206, 16.428], [-0.704, 0.742, 16.436], [3.2, 6.393, 16.43], [-5.834, 7.746, 16.458], [-3.242, 4.233, 16.479], [-6.332, 4.655, 16.524], [1.891, 8.123, 17.94], [1.467, 5.1, 17.992], [1.022, 2.09, 18.006], [-3.732, 11.996, 17.991], [-1.127, 8.51, 17.925], [-1.536, 5.521, 17.943], [-1.978, 2.499, 17.993], [-4.138, 8.993, 17.963], [-4.566, 5.977, 18.035], [-5.01, 2.906, 17.98], [-0.689, 0.776, 19.485], [3.183, 6.384, 19.483], [-5.884, 7.69, 19.495], [-6.312, 4.67, 19.484], [0.618, 9.836, 19.465], [0.189, 6.811, 19.478], [-0.256, 3.8, 19.489], [-2.423, 10.269, 19.474], [-2.85, 7.248, 19.48], [-3.273, 4.228, 19.48], [1.912, 8.108, 20.988], [1.477, 5.09, 21.047], [1.021, 2.086, 21.039], [-3.734, 12.01, 20.982], [-1.126, 8.523, 20.893], [-1.528, 5.493, 20.997], [-1.962, 2.491, 21.018], [-4.176, 9.003, 21.023], [-4.575, 5.979, 20.97], [-5.004, 2.93, 20.922]]}, "structure_relaxed_in_r2scan": {"lattice_angstrom": [[4.319, 8.638, 0.0], [-8.638, 4.319, 0.0], [1.333, -5.178, 37.742]], "species": ["Ga", "Ga", "Ga", "Ga", "Ga", "Ga", "Ga", "Ga", "Ga", "Ga", "Ir", "Ir", "Ir", "Ir", "Ir", "Ir", "Ir", "Ir", "Ir", "Ir", "Ga", "Ga", "Ga", "Ga", "Ga", "Ga", "Ga", "Ga", "Ga", "Ga", "As", "As", "As", "As", "As", "As", "In", "In", "In", "In", "In", "As", "As", "As", "As", "As", "In", "In", "In", "In", "In", "As", "As", "As", "As", "As", "In", "In", "In", "In", "In", "As", "As", "As", "As", "As", "In", "In", "In", "In", "In", "As", "As", "As", "As", "As", "In", "In", "In", "In", "In", "As", "As", "As", "As", "As", "In", "In", "In", "In", "In", "As", "As", "As", "As", "As", "In", "In", "In", "In", "In", "As", "As", "As", "As", "Ir", "Ga", "Ga", "Ga", "Ga", "Ga", "Ga", "Ga", "Ga", "Ga", "Ga", "Ir", "Ir", "Ir", "Ir", "Ir", "Ir", "Ir", "Ir", "Ir", "Ir", "Ga", "Ga", "Ga", "Ga", "Ga", "Ga", "Ga", "Ga", "Ga", "Ga", "Ir", "Ir", "Ir", "Ir", "Ir", "Ir", "Ir", "Ir", "Ir", "Ir", "Ga", "Ga", "Ga", "Ga", "Ga", "Ga", "Ga", "Ga", "Ga", "Ga", "Ir", "Ir", "Ir", "Ir", "Ir", "Ir", "Ir", "Ir", "Ir", "Ir"], "cartesian_positions_angstrom": [[0.552, 2.498, -15.282], [-4.187, 12.43, -15.26], [-5.026, 6.382, -15.282], [0.982, 5.548, -15.252], [-4.595, 9.407, -15.26], [-5.456, 3.322, -15.228], [1.414, 8.585, -15.17], [-2.459, 2.927, -15.17], [-2.02, 5.948, -15.17], [-1.568, 8.956, -15.148], [-6.761, 5.081, -13.895], [-6.346, 8.127, -13.861], [2.714, 6.857, -13.788], [-2.867, 10.663, -13.695], [-0.687, 4.218, -13.673], [-3.777, 4.654, -13.666], [-1.129, 1.257, -13.59], [-3.336, 7.648, -13.603], [-0.311, 7.239, -13.526], [0.151, 10.273, -13.471], [-4.125, 12.424, -12.25], [-5.107, 6.414, -12.271], [1.079, 5.47, -12.256], [-4.706, 9.456, -12.271], [0.695, 2.466, -12.247], [-5.575, 3.42, -12.22], [1.52, 8.502, -12.159], [-2.041, 5.893, -12.142], [-2.419, 2.973, -12.132], [-1.655, 8.932, -12.084], [-6.464, 6.571, -10.239], [-2.184, 4.408, -10.098], [2.137, 5.504, -9.968], [-6.492, 4.126, -9.935], [2.061, 7.988, -9.797], [-2.118, 9.437, -9.787], [0.02, 4.365, -8.533], [-4.286, 8.609, -8.543], [-4.286, 4.275, -8.394], [-0.133, 8.549, -8.338], [4.286, 8.521, -8.32], [0.04, 10.759, -6.861], [-4.325, 6.482, -6.921], [-4.327, 10.688, -6.832], [0.003, 2.177, -6.963], [-0.039, 6.409, -6.828], [2.16, 6.478, -5.344], [-2.16, 2.16, -5.344], [-2.16, 6.478, -5.344], [-2.16, 10.797, -5.344], [-6.478, 6.478, -5.344], [2.16, 8.638, -3.818], [-2.16, 4.319, -3.818], [-2.16, 8.638, -3.818], [-6.478, 4.319, -3.818], [2.16, 4.319, -3.818], [-4.319, 8.638, -2.29], [0.0, 0.0, -2.29], [0.0, 4.319, -2.29], [0.0, 8.638, -2.29], [-4.319, 4.319, -2.29], [-4.319, 10.797, -0.764], [0.0, 2.16, -0.764], [0.0, 6.478, -0.764], [-4.319, 2.16, -0.764], [-4.319, 6.478, -0.764], [-2.16, 6.478, 0.764], [-2.16, 10.797, 0.764], [-6.478, 6.478, 0.764], [2.16, 6.478, 0.764], [-2.16, 2.16, 0.764], [-2.16, 8.638, 2.29], [-6.478, 4.319, 2.29], [2.16, 4.319, 2.29], [2.16, 8.638, 2.29], [-2.16, 4.319, 2.29], [0.0, 4.319, 3.818], [0.0, 8.638, 3.818], [-4.319, 4.319, 3.818], [-4.319, 8.638, 3.818], [4.319, 8.638, 3.818], [0.0, 6.478, 5.344], [-4.319, 2.16, 5.344], [-4.319, 6.478, 5.344], [-4.319, 10.797, 5.344], [0.0, 2.16, 5.344], [-6.477, 6.371, 6.846], [2.159, 6.584, 6.893], [-2.156, 2.281, 6.879], [-2.158, 6.374, 6.917], [-2.166, 10.785, 6.858], [1.98, 4.276, 8.196], [-2.235, 8.598, 8.34], [2.325, 8.811, 8.391], [-6.537, 4.252, 8.442], [-2.02, 4.291, 8.636], [0.031, 8.711, 9.678], [-4.525, 8.653, 9.677], [-4.342, 4.275, 9.944], [0.097, 0.347, 10.236], [0.264, 3.875, 10.232], [0.788, 6.495, 10.957], [3.263, 6.543, 11.034], [-4.773, 6.597, 11.304], [-0.581, 10.629, 11.401], [-7.521, 6.358, 12.112], [-3.094, 7.07, 13.258], [0.29, 6.83, 13.307], [-2.302, 10.268, 13.379], [-0.236, 3.732, 13.299], [-0.622, 0.819, 13.381], [-5.355, 10.675, 13.425], [0.642, 9.923, 13.403], [-6.336, 4.653, 13.451], [-5.917, 7.691, 13.497], [-3.352, 4.212, 13.487], [-1.469, 5.525, 14.534], [1.964, 8.177, 14.758], [-4.071, 8.904, 14.794], [-1.064, 8.515, 14.806], [-3.702, 11.945, 14.931], [1.545, 5.161, 14.965], [-2.006, 2.511, 14.937], [-5.066, 2.981, 14.977], [-4.59, 5.933, 15.098], [1.022, 2.1, 15.094], [-2.779, 7.205, 16.36], [0.163, 6.812, 16.36], [0.586, 9.822, 16.384], [-0.289, 3.883, 16.387], [-2.408, 10.224, 16.41], [-0.705, 0.765, 16.43], [3.214, 6.396, 16.429], [-5.84, 7.716, 16.468], [-3.239, 4.236, 16.454], [-6.327, 4.66, 16.504], [1.9, 8.125, 17.922], [1.465, 5.106, 18.006], [1.03, 2.083, 18.026], [-3.722, 12.0, 17.982], [-1.125, 8.512, 17.908], [-1.541, 5.513, 17.963], [-1.978, 2.51, 17.983], [-4.14, 8.983, 17.942], [-4.554, 5.964, 18.043], [-5.005, 2.915, 17.973], [-0.692, 0.773, 19.483], [3.191, 6.388, 19.475], [-5.874, 7.692, 19.495], [-6.308, 4.67, 19.482], [0.615, 9.836, 19.443], [0.187, 6.815, 19.469], [-0.256, 3.801, 19.493], [-2.422, 10.27, 19.45], [-2.842, 7.245, 19.464], [-3.27, 4.227, 19.482], [1.909, 8.117, 20.986], [1.48, 5.091, 21.057], [1.024, 2.079, 21.054], [-3.73, 12.005, 20.992], [-1.13, 8.531, 20.889], [-1.532, 5.502, 21.011], [-1.971, 2.493, 21.015], [-4.157, 8.992, 21.0], [-4.569, 5.974, 20.984], [-5.005, 2.931, 20.925]]}}], "notes_on_the_results": {"notes": ["in cell 2 the two interfaces together are rich in the semiconductor's anions, as the search could choose among a face's endings and add atoms; a real contact with fewer to draw on could have another barrier", "at electron barriers under 0.11 eV the Fermi level is inside r²SCAN's own conduction band, whose electrons may hold the barrier up", "the search could add or remove atoms at the chemical potentials given, as if from a reservoir, and the interface energy includes what that gained; had the two crystals been their only source, with pure elements left over, the same cells would give 1.32 J/m², or less if those elements reacted in turn"]}, "run_times": ["structure search with the learned potential PET-MAD, 2 runs (68 to 166 atoms): 338 to 713 s each on 16 vCPUs (AMD EPYC).", "r²SCAN relaxation in our DFT code, 2 runs (68 to 166 atoms): 43 to 1,234 s each on 16 vCPUs (AMD EPYC, Intel Xeon).", "r²SCAN single point in our DFT code (68 atoms): 144 s on 16 vCPUs (AMD EPYC).", "r²SCAN single point in our DFT code (166 atoms): 299 s on 60 vCPUs (AMD EPYC)."]}